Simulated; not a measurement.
{"formula": "Yb2Mn2O7", "space_group": "Fd-3m", "property": "effective masses", "method": {"name": "r²SCAN+U without spin–orbit coupling or phonons, as the bare bands' conductivity masses, averaged over each edge's carriers at 300 K", "program": "The DFT code and BoltzTraP2 26.3.1"}, "notes": ["The distance to the next band is the least at one k-point, among the states within 0.1 eV of the edge.", "A density-of-states mass is that of one band with both spins which would hold as many carriers.", "Spin–orbit coupling on its heavy atoms can change the masses markedly.", "The moments are held in their order, which a real crystal may have lost at 300 K. Another order, even of nearly the same energy, can halve or double a heavy mass.", "These masses can depend strongly on the U, and with the same U two codes differed by a quarter in one of our tests. Real carriers in such a crystal may hop as small polarons, which are left out.", "The remaining notes are on the crystal's structure and ground state.", "r²SCAN binds trivalent Yb too weakly, by about 0.6 eV for each Yb atom beyond its usual error, and divalent YbCl₂ by 0.4, in our tests against measurement. It also puts Yb's filled 4f levels too high, which narrows the gap of a compound of divalent Yb or closes it.", "Beside the open 4f shell of trivalent Ce, Eu or Yb, the gap in r²SCAN+U usually opens at the 4f levels, and was 4 to 8 times too narrow in our tests on five oxides.", "With spin–orbit coupling a gap in r²SCAN+U is usually too narrow, so it needn't be nearer the real one than the gap without.", "r²SCAN+U can choose the wrong magnetic order, or give one to a crystal that really has none."], "caution": "Some of these results are doubtful; see the notes after them.", "values": {"electron_mass_mₑ": 25, "electron_density_of_states_mass_mₑ": 9.3, "effective_density_of_conduction_states_at_300_K_per_cm3": 7.1e+20, "conduction_bottom_at": "Γ", "distance_to_the_next_conduction_band_of_its_spin_eV": 0.0, "distance_to_the_conduction_bottom_of_the_other_spin_eV": 0.55, "hole_mass_mₑ": 6.3, "hole_density_of_states_mass_mₑ": 5.7, "effective_density_of_valence_states_at_300_K_per_cm3": 3.4e+20, "valence_top_at": "Γ", "distance_to_the_next_valence_band_of_its_spin_eV": 0.0, "distance_to_the_valence_top_of_the_other_spin_eV": 0.33}, "structure": {"origin_choice": 2, "cell": {"a": 9.825}, "sites": [["Yb", "16c", 0, 0, 0], ["Mn", "16d", 0.5, 0.5, 0.5], ["O", "8a", 0.125, 0.125, 0.125], ["O", "48f", 0.42, 0.125, 0.125]], "relaxed_in": "r²SCAN+U (U = 1.7 eV on Mn)", "starting_structure": "a guess, made by putting other elements into another crystal's structure, and relaxing or resizing it with learned potentials"}, "ground_state": {"method": "r²SCAN+U", "program": "dft", "energy_above_hull_meV_per_atom": 0, "magnetic_order": "ferromagnetic"}, "notes_on_the_results": {"notes": ["Three bands of one spin meet at the valence top, to within 5 meV.", "HSE06 puts the valence top in the other spin, so the holes' masses may differ from these.", "HSE06 puts the conduction bottom in the other spin, so the electrons' masses may differ from these.", "The gap of these bands, 0.79 eV, is well under HSE06's, 2.72, but HSE06 can overstate the gaps of such compounds, so either may be the nearer."], "on_the_method": {"known_error": "We have no test on magnets or on bands as narrow as its electrons' and holes', whose masses depend strongly on the functional and the U, and whose real carriers often hop as small polarons."}}, "run_times": {"this_property": ["r²SCAN+U single point with band energies, 7 runs (22 atoms, 6×6×6 k-mesh, spin-polarised): from 44 s (bands at 16 k-points) to 2.0 min (bands at 160 k-points) on 16 vCPUs (Intel Xeon), summing to 10 min.", "BoltzTraP2, band interpolation and Boltzmann transport (22 atoms, 19 bands, 74 irreducible k-points): 12 s on 4 vCPUs (Intel Xeon).", "Together these used 2.7 vCPU-hours."]}}